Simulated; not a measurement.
{"formula": "TiTa2W3", "space_group": "P4/mmm", "property": "optical response and colour of a metal", "method": {"name": "r²SCAN", "program": "dft", "known_error": "In our tests on 21 metals, its reflectance near 633 nm missed the measured one by 4 percentage points in the median, but by 19 to 28 in copper, TiN and AuAl₂, and in an earlier test by 38 in VN."}, "notes": ["The spectrum is that of independent particles, without local fields or spin–orbit coupling. The free electrons' damping isn't calculated, but taken as 0.1 eV. The transitions between bands are smeared by 0.1 eV, and their lifetimes, which would smooth peaks and dips, are left out.", "A reflectance is a flat surface's at normal incidence, and the colour is that of its mirror reflection in daylight. They and ε are means over polarisations. The film is free-standing and has that mean ε, and the sunlight is AM1.5G. The sphere is far smaller than the wavelength, and a value for a range is a mean over photon energy.", "The lowest plasmon is taken as the first energy at which ε₁ rises through zero with an ε₂ under 2, or under 5 if that zero is sharp. The strongest peak of energy loss can lie far higher. Over 8 eV ε₁ often grazes zero, so the plasmon can be many eV wide, and another zero could have counted. Its energy hasn't been tested against measurement."], "structure": {"cell": {"a": 3.216, "c": 9.582}, "sites": [["Ti", "1a", 0, 0, 0], ["Ta", "2g", 0, 0, 0.3309], ["W", "1d", 0.5, 0.5, 0.5], ["W", "2h", 0.5, 0.5, 0.1644]], "relaxed_in": "r²SCAN", "starting_structure": "a calculated one from the Alexandria database"}, "values": {"unscreened_plasma_energy_of_free_electrons_eV": 7.29, "least_unscreened_plasma_energy_over_polarisations_eV": 6.71, "polarisation_of_plasmon_and_onset": "across c", "lowest_plasmon_eV": 14.93, "interband_onset_eV": null, "reflectance_percent": {"450 nm": 48, "550 nm": 46, "633 nm": 50, "650 nm": 52}, "permittivity_at_633_nm": {"ε1": -1.7, "ε2": 14}, "interband_ε2": {"0.5 eV": 61, "0.75 eV": 24, "1 eV": 19, "1.25 eV": 16, "1.5 eV": 18, "2 eV": 13, "3 eV": 17, "5 eV": 20}, "plasmonic_quality_−ε1/ε2_at_633_nm": 0.12, "colour_CIELAB": {"L*": 74, "a*": 3, "b*": -1, "C*": 3}, "sunlight_absorbed_by_an_opaque_piece_percent": 35, "daylight_through_a_10_nm_film_percent": 29, "width_of_hyperbolic_range_eV": 0.0, "absorption_of_a_small_sphere_in_water_um2_per_um3": {"400 to 700 nm": 15, "700 to 1350 nm": 4.8}, "mean_interband_ε2_from_800_to_2500_nm": 23}, "ground_state": {"method": "r²SCAN", "program": "dft", "energy_above_hull_meV_per_atom": 84, "magnetic_order": "none"}, "notes_on_the_results": {"notes": ["The free electrons' plasma energy is 7.29 eV (7.6 across c and 6.7 along c). The plasmon is given for light polarised across c, where the crystal conducts best. That polarisation's ε₁ first rises through zero at 2.03 eV, but with an ε₂ of 14 that is too damped to count as a plasmon. The lowest zero that is sharp, or has little loss, is the plasmon at 14.93 eV.", "Up to 8 eV, the mean ε₂ of the transitions between bands has a local peak of 22 at 4.7 eV. For light polarised across c, the ε₂ of the transitions between bands is already over 1 at 0.3 eV, the lowest energy that is looked at, so no onset is given. A clear window, in which it stays under 1 just above the plasmon, is looked for only where the plasmon lies under 5 eV.", "Between 0.5 and 5 eV, a small sphere of it in water absorbs with its most prominent peak at 4.04 eV, where its cross-section for each volume is 24 μm² per μm³ and ε is 3.5 + 14i. The sphere's plasmon needs ε₁ near −3.5 and a small ε₂.", "From 2.04 eV to 2.10 eV, ε₁ is negative for one polarisation and positive for another, and that is the widest of several such stretches. But to count as hyperbolic it has to be larger in size than ε₂ in both, and no such range is 0.05 eV wide. Within that stretch it comes nearest at 2.07 eV, where ε is 0.53 + 14i across c and −0.54 + 14i along c."]}, "run_times": {"this_property": ["r²SCAN single point with independent-particle optics (6 atoms, 588 k-points, 147-point k-mesh for the optics, 103 bands, k·p interpolation between the k-points): 50 s on 4 vCPUs (AMD EPYC)."]}}